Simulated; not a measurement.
{"formula": "Na6Be8O11", "space_group": "P-1", "property": "lattice thermal conductivity", "of": {"temperature_K": 600}, "method": {"name": "the phonons' Boltzmann equation with three-phonon, four-phonon and isotope scattering, and wave-like tunnelling between branches, on forces from r²SCAN", "program": "The DFT code, phono3py 4.13 and FourPhonon 1.3, with our own scripts for the force constants", "known_error": "In our tests near 300 K, some in PBEsol, crystals that were too anharmonic for this method or had imaginary modes came out at 0.3 to 4 times the measured value."}, "notes": ["An element's sites are numbered in the order in which the structure lists them.", "Wavevectors q are in the reciprocal axes of the conventional cell.", "The remaining notes are on the crystal's structure and ground state.", "The gap in r²SCAN is typically 20 to 30% too narrow, by our tests."], "caution": "Some of these results are doubtful; see the notes after them.", "values": {"conductivity_W_per_m_K": null}, "structure": {"cell": {"a": 5.204, "b": 6.379, "c": 8.228, "alpha": 103.01, "beta": 94.43, "gamma": 103.22}, "sites": [["Na", "2i", 0.0337, 0.2584, 0.5812], ["Na", "2i", 0.1949, 0.7701, 0.7822], ["Na", "2i", 0.2208, 0.3866, 1.0003], ["Be", "2i", 0.1658, 0.9751, 0.1524], ["Be", "2i", 0.4447, 0.429, 0.3638], ["Be", "2i", 0.4642, 0.735, 0.2549], ["Be", "2i", 0.4763, 0.1364, 0.4493], ["O", "1a", 0, 0, 0], ["O", "2i", 0.2136, 0.7462, 0.149], ["O", "2i", 0.2589, 0.1723, 0.3115], ["O", "2i", 0.3311, 0.6124, 0.4914], ["O", "2i", 0.3633, 0.0501, 0.613], ["O", "2i", 0.4273, 0.4762, 0.7814]], "relaxed_in": "r²SCAN", "starting_structure": "a measured one from the Crystallography Open Database"}, "ground_state": {"method": "r²SCAN", "program": "dft", "energy_above_hull_meV_per_atom": 4, "magnetic_order": "none"}, "notes_on_the_results": {"notes": ["The conductivity isn't settled, since at 600 K the calculated widths of its phonons are on average 16.3% of their frequencies, counting none as over 100%, and we trust this perturbation theory only up to 8%. Without four-phonon scattering, whose calculated rates are unsure once they are so high, the mean width would be 10.5%. The fitted force constants give no imaginary phonon.", "The solution itself came to 1.51 W/(m K), as a mean over directions. That and the figures below may be far off, and count as no values. In our tests, crystals that were too anharmonic mostly came out at 0.4 to 0.9 times their measured conductivities, but CuI at 4 times. The force constants were fitted to the forces in 142 randomly displaced supercells, with Born charges found by perturbation theory with r²SCAN.", "By direction, the solution came to 0.97 W/(m K) along a, 2.01 along b and 1.56 along c, and its principal values are 0.66, 1.79 and 2.07. The lowest lies 29° from a.", "The heat capacity is 3.52 MJ/(m³ K). In displacements as large as classical thermal motion's, the cubic forces are 22% of the harmonic ones. The strongest bonds set that figure, which says little of a loosely held atom. Over all the modes, most of which carry little heat, the phonons' widths are on average 16.3% of their frequencies, and would be 10.5% without four-phonon scattering. Four-phonon collisions make 24% of the scattering of those that carry the heat.", "Half of the heat is carried by phonons below 339 cm⁻¹, and nine tenths below 778, in a spectrum that reaches 1152. Half is carried by free paths of over 0.47 nm, in modes that hold 7.0% of the heat capacity. Half is carried by phonons that are faster than 2.2 km/s, and half by those that live longer than 0.22 ps. These medians follow whichever modes still carry the heat, so more scattering can raise them. Those figures are of the mean over directions. In the worst one, half of the heat is carried by modes that hold 0.61% of the heat capacity, and the carriers' velocities have a median component that way of 1.8 km/s, and their lifetimes a median of 0.27 ps. In the best, those are 6.0%, 1.7 km/s and 0.21 ps.", "By frequency, in steps of 100 cm⁻¹ from zero, the shares of the heat are 25, 8, 12, 15, 13, 7, 6, 4, 3 and 2%, with 4% above 1000. By branch, counted from the lowest at each wavevector, the first 6 carry 7, 10, 4, 3, 2 and 1%, and the other 69 together 73%.", "These are the 8 modes with the largest shares of the heat on this mesh of 245 wavevectors, each with its number of equivalent wavevectors, its frequency, speed and lifetime, and their joint share: branch 2 at q = (0, 0, 1/5), ×2, 40 cm⁻¹, 4.8 km/s, 3.6 ps, 4.2%; branch 3 at q = (0, 0, 1/5), ×2, 64 cm⁻¹, 6.4 km/s, 0.83 ps, 1.8%; branch 2 at q = (1/7, 0, −1/5), ×2, 40 cm⁻¹, 4.2 km/s, 1.7 ps, 1.6%; branch 2 at q = (1/7, 0, 0), ×2, 41 cm⁻¹, 4.3 km/s, 1.4 ps, 1.5%; branch 4 at q = (1/7, 0, −1/5), ×2, 69 cm⁻¹, 5.3 km/s, 0.78 ps, 1.1%; branch 1 at q = (0, 0, 1/5), ×2, 28 cm⁻¹, 3.6 km/s, 1.7 ps, 1.1%; branch 1 at q = (1/7, −1/7, 1/5), ×2, 43 cm⁻¹, 3.3 km/s, 1.3 ps, 0.7%; branch 1 at q = (1/7, −1/7, 0), ×2, 43 cm⁻¹, 4.0 km/s, 0.71 ps, 0.6%. The modes nearest Γ also stand for the longer waves that the mesh misses, so their shares, and those of the lowest frequencies, depend on the mesh. The four-phonon rates are sampled at random, so the lifetime and share of a mode that is scattered mostly that way can be far off.", "It would be 12% higher without four-phonon scattering, the same with one isotope of each element, and the same by relaxation times, which treat every collision as resisting the flow. Tunnelling between modes gives 71% of it, or 1.1 W/(m K), which is left out of the shares of the heat above. Our own correction for the longest sound waves, which phono3py's mesh samples poorly, gives 2% of the conductivity. In grains of 100 nm, whose walls scatter every phonon, it is 1.50 W/(m K), or 99% as much. That includes 1.1 W/(m K) of tunnelling, which was calculated again with the walls' scattering added to the modes' widths. Of the heat in those grains, tunnelling aside, half is carried below 342 cm⁻¹ and nine tenths below 781, and the lowest three branches carry 20%. With tunnelling, the conductivity within such a grain is 0.97 W/(m K) along a, 2.01 along b and 1.54 along c. Tunnelling isn't calculated again for the mean values without four-phonon scattering and with one isotope of each element, but is held at 1.1 W/(m K).", "By the fitted force constants, the lowest optical mode at Γ is 61 cm⁻¹, with 59% of its kinetic energy on Na (42% on Na2 and 14% on Na1) and 34% on O (27% on O2); and the lowest mode of the waves that double the cell, at q = (0, 1/2, 0), is 47 cm⁻¹, with 60% of its kinetic energy on Na (43% on Na2 and 14% on Na1) and 35% on O (23% on O2). A mode can be low because its atoms are heavy, so these shares needn't show which atom is held most loosely.", "At 600 K its phonons are strongly damped. Heat then also shifts their frequencies, which is left out, and can change the value by a third or more.", "A separate calculation of its harmonic spectrum, by frozen waves, found no imaginary mode at its own wavevectors."]}, "run_times": {"this_property": ["Drawing of randomly displaced supercells: 6 s on 4 vCPUs (AMD EPYC).", "r²SCAN single point, 138 runs: from 5 s (75 atoms, 2×2×2 k-mesh) to 19 s (125 atoms, 2×2×2 k-mesh) on 16 vCPUs, summing to 24 min.", "r²SCAN single point, 8 runs (75 atoms, 4 k-points): 12 to 17 s each on 4 vCPUs (AMD EPYC), summing to 2.0 min.", "r²SCAN DFPT permittivity and Born charges with their ground state (25 atoms, 48 k-points, further k-points of its own for the field's response): 16 s on 16 vCPUs (AMD EPYC).", "phono3py and FourPhonon, phonon Boltzmann transport with three-phonon scattering and randomly sampled four-phonon processes, after a fit of force constants to given forces (25 atoms, 245 three-phonon q-points): 22 min on 16 vCPUs (AMD EPYC).", "Together these used 12 vCPU-hours."]}}